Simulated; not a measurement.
{"formula": "FeRh8", "space_group": "I4/mmm", "property": "magnetic ground state among collinear orders", "method": {"name": "r²SCAN", "program": "dft", "known_error": "On metals of V to Ni other than oxides and halides in our tests, it told rightly whether a magnet has a net moment or is an antiferromagnet in 82 of 96, made strong magnets' net moments 14% too large on average, and gave moments to 13 of 22 that have no magnetic order. Its competing phases and elements may have used any of our builds. Put on one zero, their energies agreed within 0.13 meV per atom in nine of ten, but about one magnetic run in fifty ended in another state."}, "notes": ["The moments are spins alone, and a site's is that within a sphere whose radius is about 0.4 of its atom's shortest bond.", "A label such as Rh1 counts that element's sites, in the structure's order.", "The polarisation is averaged over about 0.1 eV.", "Moments that are too large can reverse the polarisation's sign, as they do in iron.", "r²SCAN puts the magnetic metals Cr, Fe and Co too low in energy beside many of their compounds, so one that has been made can seem unstable, most of all where that element is among its competing phases.", "In our tests r²SCAN made most magnetic metals' net moments too large, a few by over half. A weak moment can be several times too large, and even a large one may not be real."], "caution": "Some of these results are doubtful; see the notes after them.", "values": {"magnetic_order": "ferromagnetic", "kind_of_order_is_decided_in_this_method": true, "net_moment_μB_per_formula_unit": 1.85, "magnetisation_T": 0.18, "site_moments_μB": {"Fe": 3.26, "Rh1": -0.21, "Rh2": -0.11}, "spin_polarisation_at_fermi_level_percent": 18, "list_of_orders": [{"order": "parallel spins", "energy_meV_per_magnetic_atom": 0}, {"order": "spins opposed in none of the Fe–Fe pairs at 3.79 Å and 1/4 at 5.99 Å", "energy_meV_per_magnetic_atom": 25}, {"order": "spins opposed in none of the Fe–Fe pairs at 3.79 Å and all at 5.99 Å", "energy_meV_per_magnetic_atom": 47}, {"order": "spins opposed in none of the Fe–Fe pairs at 3.79 Å and half at 5.99 Å", "energy_meV_per_magnetic_atom": 51}, {"order": "spins opposed in all of the Fe–Fe pairs at 3.79 Å and half at 5.99 Å", "energy_meV_per_magnetic_atom": 60}]}, "structure": {"cell": {"a": 8.039, "c": 3.788}, "sites": [["Fe", "2a", 0, 0, 0], ["Rh", "8h", 0.3347, 0.3347, 0], ["Rh", "8i", 0.3323, 0, 0]], "relaxed_in": "r²SCAN", "starting_structure": "a calculated one from the Alexandria database"}, "ground_state": {"method": "r²SCAN", "program": "dft", "energy_above_hull_meV_per_atom": 35}, "notes_on_the_results": {"notes": ["By their coarse meshes of k-points, the list's energies can be several meV off.", "This is the lowest state found from six collinear starts. The list's distances and energies, per Fe, are from rougher runs with fewer k-points, on the structure relaxed from parallel spins. With the two compared states relaxed and with the full k-points, the best other state of short period (spins opposed in none of the pairs at 3.79 Å and all at 5.99 Å) lies 51 meV per Fe higher. An order that turns over less often, as with two layers up and two down, or unevenly, as with one spin in four, lies closer to parallel spins, at +32 meV per Fe with the full k-points, but isn't counted as the best other state. The list leaves out the state without moments, which lies at +1185."]}}